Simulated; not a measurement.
{"material": "amorphous Ta₆₆Bi₂₁Si₁₃ oxide", "family": "optical oxide films and glasses", "design": {"base": "Ta", "second": "Bi", "second_percent": 21, "third": "Si", "third_percent": 13, "fourth": null, "fourth_percent": 0}, "nominal_atomic_percent": {"Bi": 6.51, "O": 68.99, "Si": 4.03, "Ta": 20.47}, "method": "One cell of this glass, which learned potentials quenched from the melt and DFT then relaxed. One cell's values scatter about the glass's. Springs kept the hot anions from pairing. So fast a quench leaves more disorder than a real glass has, and the composition may really crystallise or unmix. VASP then calculated the cells in r²SCAN+rVV10 at one k-point, without spin. A cell counts as relaxed if no force is over 0.15 eV/Å. A learned potential proposes how the ions follow a strain or a field, and directions in which it slides are pinned. That can leave one cell's modulus a fifth too high. The moduli are Voigt's averages, an upper bound. Neighbours are counted within 1.32 times the cation's usual distance to its three nearest anions, and their means are over the cations. The mean bond length averages each kind of bond's median. The formation energy is from the elements' crystals and molecules, whose runs had their own cutoff and k-meshes, with no correction. The electrons' responses are plain r²SCAN's. ε∞ and the Born charges are from our DFT code, by perturbation theory on a 3×3×3 mesh, and the ions' part of κ from its r²SCAN+rVV10 forces at one k-point. For the charges and the ions' part, our DFT code first relaxed each cell's atoms and volume again, in r²SCAN+rVV10. ε∞, the other values and any relaxed structure shown are of the cells as VASP had relaxed them. The spectrum is VASP's, of independent electrons on a 2×2×2 mesh, with the empty bands raised by HSE06's shift. Tauc's line is fitted where α is 30,000 to 200,000 per cm, and no gap is given where it ends well below the cells' lowest transitions. The index is at 633 nm, from our DFT code's ε∞, with that spectrum's dispersion.", "check_against_measurements": {"summary": "Against measurements on dense films and bulk glasses of oxides and oxynitrides, this method's mean error, and its root-mean-square error in a change, were: density 1% low and 5% (45 cases); Young's modulus 18% low and 21% (29 cases); index 1% high and 3% (34 cases); dielectric constant κ 3% low and 37% (76 cases); Tauc gap 13% low and 23% (31 cases, and 1 with no value). Over amorphous materials of all sorts, they were 1% high and 2% for 50 bond lengths, and 1% high and 13% for 53 coordination numbers. No formation energy or thermal conductivity was compared. Those cases had ε∞, the Born charges and the forces from VASP, so the index and κ with our DFT code's haven't been compared with measurements.", "properties": {"density": {"bar": "met", "least_change_taken_as_resolved": "12%"}, "Young's modulus": {"bar": "missed, with an error in a change of 21% (23% among films), against a bar of 11% and 64% for predicting no change", "least_change_taken_as_resolved": "26%"}, "refractive index": {"bar": "missed, with an error in a change of 4.1% among films, against a bar of 3.5% and 19% for predicting no change", "least_change_taken_as_resolved": "7%"}, "dielectric constant κ": {"bar": "missed, with an error in a change of 37% (45% among films), against a bar of 15% and 90% for predicting no change", "least_change_taken_as_resolved": "57%"}, "Tauc gap": {"bar": "missed, with an error in a change of 23%, against a bar of 9% and 39% for predicting no change", "least_change_taken_as_resolved": "26%"}, "mean bond length": {"bar": "missed, with an error in a change of 2.7% among films, against a bar of 2% and 22% for predicting no change", "least_change_taken_as_resolved": "4%"}, "mean coordination number": {"bar": "missed, with an error in a change of 13% (15% among films), against a bar of 10% and 69% for predicting no change", "least_change_taken_as_resolved": "17%"}}}, "atoms_in_the_cell": {"Bi": 6, "O": 67, "Si": 4, "Ta": 20}, "density_g_per_cm3": 7.103, "youngs_modulus_gpa": 72.387, "mean_coordination": 5.333, "mean_bond_length_angstrom": 2.001, "formation_energy_ev_per_atom": -2.777, "static_dielectric_constant": 18.374, "refractive_index": 2.074, "tauc_gap_ev": 4.59, "bulk_modulus_gpa": 43.082, "shear_modulus_gpa": 29.668, "electronic_dielectric_constant": 4.124, "hse06_gap_between_levels_at_gamma_ev": 4.571, "failures": [], "structure_from_the_learned_potential": {"cubic_cell_side_angstrom": 11.289, "positions_angstrom": {"Bi": [[11.234, 10.711, 6.497], [9.528, 7.756, 5.447], [2.545, 4.154, 0.678], [5.952, 5.017, 5.85], [0.793, 1.174, 1.814], [1.769, 7.205, 4.971]], "O": [[1.805, 0.709, 8.801], [7.987, 6.899, 9.364], [10.272, 1.316, 8.616], [9.878, 10.064, 4.673], [4.267, 6.893, 8.655], [5.787, 10.102, 6.334], [9.792, 5.731, 6.327], [0.012, 8.537, 6.511], [3.673, 4.474, 2.633], [7.086, 4.586, 10.778], [6.73, 9.527, 0.268], [8.007, 0.666, 6.728], [6.279, 5.291, 2.143], [1.5, 10.666, 10.926], [7.433, 8.986, 4.353], [0.724, 1.973, 11.157], [3.62, 6.254, 0.737], [8.697, 10.341, 1.898], [4.745, 9.561, 3.926], [1.706, 6.75, 7.544], [10.98, 3.343, 5.689], [10.971, 2.852, 2.568], [1.759, 3.957, 7.15], [2.072, 10.635, 5.869], [6.312, 9.06, 8.775], [2.143, 2.73, 4.764], [4.93, 3.129, 11.141], [9.059, 9.12, 10.514], [1.666, 7.865, 10.143], [10.627, 7.727, 0.866], [2.561, 2.226, 2.023], [1.366, 5.196, 4.815], [3.97, 8.347, 6.061], [9.293, 5.184, 2.71], [8.618, 9.23, 7.1], [2.535, 9.333, 8.18], [4.745, 11.13, 1.812], [4.049, 0.802, 4.173], [4.188, 3.808, 8.595], [2.582, 5.491, 9.838], [6.596, 0.112, 3.699], [7.04, 0.939, 0.339], [8.923, 3.395, 7.369], [6.863, 2.354, 8.934], [4.927, 3.441, 4.907], [11.082, 7.211, 3.664], [5.517, 6.643, 4.313], [9.976, 0.239, 11.128], [7.775, 7.122, 0.788], [9.605, 5.526, 0.26], [4.029, 0.755, 10.788], [0.976, 5.333, 1.598], [5.279, 2.345, 2.401], [6.313, 5.178, 8.308], [8.618, 3.787, 4.85], [4.284, 11.145, 8.192], [5.421, 7.826, 1.829], [3.063, 7.123, 3.297], [7.907, 11.279, 9.217], [8.105, 3.163, 1.727], [3.811, 9.158, 10.526], [5.628, 7.237, 10.612], [0.012, 9.994, 8.662], [9.035, 1.229, 3.692], [4.013, 5.526, 6.417], [6.496, 7.381, 6.68], [10.616, 7.147, 9.158]], "Si": [[1.267, 3.803, 5.596], [9.617, 4.17, 6.101], [5.036, 11.061, 3.397], [6.397, 8.003, 0.572]], "Ta": [[3.476, 7.258, 10.39], [7.809, 5.02, 1.149], [8.516, 1.712, 8.138], [9.427, 7.279, 10.614], [0.782, 8.156, 8.508], [7.24, 10.224, 7.646], [6.294, 7.126, 8.62], [2.945, 5.196, 7.938], [3.787, 2.671, 3.694], [8.276, 10.704, 11.237], [8.373, 10.682, 3.66], [4.506, 6.276, 2.539], [5.304, 1.397, 0.81], [9.242, 3.033, 3.193], [3.58, 10.052, 6.792], [0.305, 0.524, 9.942], [3.131, 10.801, 9.776], [5.817, 3.738, 9.553], [10.773, 6.268, 2.02], [5.739, 8.411, 5.086]]}}, "structure_relaxed_by_dft": {"cubic_cell_side_angstrom": 11.23, "positions_angstrom": {"Bi": [[11.159, 10.7, 6.46], [9.47, 7.733, 5.401], [2.535, 4.086, 0.625], [5.938, 4.939, 5.865], [0.826, 1.123, 1.78], [1.766, 7.184, 4.978]], "O": [[1.818, 0.744, 8.705], [7.956, 6.854, 9.318], [10.22, 1.33, 8.539], [9.84, 10.011, 4.662], [4.224, 6.812, 8.613], [5.769, 10.032, 6.262], [9.761, 5.724, 6.32], [0.024, 8.518, 6.489], [3.652, 4.408, 2.672], [7.087, 4.501, 10.741], [6.705, 9.491, 0.269], [7.929, 0.698, 6.69], [6.265, 5.242, 2.134], [1.522, 10.66, 10.858], [7.407, 8.911, 4.309], [0.753, 2.03, 11.076], [3.648, 6.147, 0.721], [8.676, 10.32, 1.875], [4.71, 9.469, 3.897], [1.692, 6.718, 7.485], [10.824, 3.333, 5.522], [10.995, 2.823, 2.577], [1.65, 3.917, 7.07], [2.018, 10.575, 5.777], [6.259, 9.007, 8.731], [2.062, 2.663, 4.698], [4.833, 3.181, 11.159], [9.013, 9.094, 10.444], [1.655, 7.85, 10.095], [10.612, 7.733, 0.853], [2.679, 2.097, 1.949], [1.332, 5.164, 4.725], [3.946, 8.297, 6.037], [9.284, 5.178, 2.743], [8.577, 9.211, 7.075], [2.521, 9.324, 8.091], [4.706, 11.055, 1.794], [4.016, 0.745, 4.204], [4.108, 3.768, 8.581], [2.497, 5.451, 9.796], [6.56, 0.093, 3.686], [6.988, 0.974, 0.35], [8.845, 3.414, 7.357], [6.734, 2.318, 8.866], [4.87, 3.324, 4.997], [11.023, 7.228, 3.675], [5.503, 6.542, 4.297], [9.945, 0.282, 11.066], [7.759, 7.082, 0.794], [9.606, 5.505, 0.287], [4.056, 0.765, 10.679], [1.029, 5.353, 1.615], [5.303, 2.318, 2.469], [6.272, 5.117, 8.273], [8.456, 3.829, 4.848], [4.304, 11.097, 8.099], [5.397, 7.777, 1.841], [3.067, 7.099, 3.286], [7.861, 0.009, 9.184], [8.156, 3.131, 1.757], [3.811, 9.105, 10.445], [5.609, 7.188, 10.561], [0.01, 9.985, 8.642], [9.007, 1.241, 3.73], [3.947, 5.457, 6.375], [6.466, 7.305, 6.641], [10.568, 7.126, 9.092]], "Si": [[1.195, 3.772, 5.496], [9.503, 4.182, 6.071], [4.998, 10.975, 3.382], [6.373, 7.962, 0.585]], "Ta": [[3.454, 7.202, 10.338], [7.815, 4.974, 1.169], [8.434, 1.725, 8.118], [9.404, 7.263, 10.569], [0.786, 8.154, 8.449], [7.179, 10.191, 7.606], [6.262, 7.08, 8.595], [2.867, 5.132, 7.883], [3.762, 2.631, 3.708], [8.231, 10.688, 11.173], [8.341, 10.646, 3.642], [4.485, 6.205, 2.535], [5.251, 1.413, 0.847], [9.273, 3.05, 3.248], [3.57, 10.047, 6.674], [0.322, 0.579, 9.857], [3.142, 10.747, 9.686], [5.748, 3.718, 9.537], [10.757, 6.267, 2.017], [5.72, 8.321, 5.046]]}}, "run_times": ["r²SCAN response to a field in our DFT code, 8 runs (97 to 103 atoms): 36 to 56 s each on one H100.", "r²SCAN+rVV10 relaxation in our DFT code, 4 runs (97 to 103 atoms): 88 to 329 s each on 8 vCPUs (AMD EPYC, Intel Xeon).", "r²SCAN+rVV10 force constants in our DFT code, along moves proposed by the learned potential PET-MAD-S 1.6, 4 runs (97 to 103 atoms): 143 to 265 s each on 8 vCPUs (AMD EPYC)."]}